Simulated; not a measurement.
{"formula": "KMnF3", "space_group": "Pm-3m", "property": "band gap and magnetic moments under pressure", "method": {"name": "r²SCAN+U (U = 1.7 eV on Mn), from cells of slightly less and more volume with the shape and atoms relaxed, at 0 K", "program": "dft", "known_error": "In our tests of r²SCAN on nine mostly stiff crystals without moments, the gap's dE/d ln V was on average 1.0 eV from the measured one and its dE/dP 7 meV per GPa, though a soft crystal's error per GPa can be many times that, and those tests say nothing of a magnet's slopes."}, "notes": ["The remaining notes are on the crystal's structure and ground state.", "In our tests on five chlorides and bromides, the gap in r²SCAN with a U was up to 1.5 eV too narrow. We have tested no fluoride, whose gap may be several eV too narrow.", "r²SCAN+U can choose the wrong magnetic order, or give one to a crystal that really has none."], "caution": "Some of these results are doubtful; see the notes after them.", "structure": {"cell": {"a": 4.197}, "sites": [["K", "1a", 0, 0, 0], ["Mn", "1b", 0.5, 0.5, 0.5], ["F", "3c", 0, 0.5, 0.5]], "relaxed_in": "r²SCAN+U (U = 1.7 eV on Mn)", "starting_structure": "a measured one from the Crystallography Open Database"}, "values": {"gap_slope_with_pressure_meV_per_GPa": -14.9, "gap_slope_with_log_volume_eV": 1.03, "least_direct_gap_slope_with_log_volume_eV": 0.69, "log_moment_slope_with_log_volume": 0.08, "hydrostatic_bulk_modulus_GPa": 69.2}, "measured": ["The measured bulk modulus is 64.9 GPa, at room temperature, from the elastic constants, on a single crystal (assessed by Jones, thesis, 1976).", "Crystals usually soften as they warm, so a modulus that is measured at room temperature tends to lie below the true one at 0 K.", "Measured: bulk modulus 63.22 GPa (perovskite, single crystal, 298 K, isothermal, ultrasonic pulse).", "Measured: bulk modulus 64.89 GPa (perovskite, single crystal, 298 K, adiabatic, ultrasonic pulse).", "Measured: bulk modulus 64.89 GPa (cubic perovskite, 298 K, adiabatic, from single-crystal elastic constants, ultrasonic pulse)."], "ground_state": {"method": "r²SCAN+U", "program": "dft", "energy_above_hull_meV_per_atom": 0, "band_gap_eV": 4.07, "magnetic_order": "antiferromagnetic"}, "notes_on_the_results": {"notes": ["With 2% less and more volume (steps of 0.02 in ln V), and the shape and atoms relaxed, in the same magnetic order, the pressure changes by +1.45 and −1.32 GPa, which is a bulk modulus of 69.2 GPa.", "The r²SCAN+U gap changes by −20 meV when squeezed and by +21 meV when stretched, so dE/d ln V is 1.03 eV and dE/dP is −14.9 meV per GPa.", "The least direct gap changes by −13 meV when squeezed and by +14 meV when stretched, so its dE/d ln V is 0.69 eV and its dE/dP is −10.0 meV per GPa.", "The integral of the spin density's size, which is 0.97 μB per atom, changes by −0.16% when squeezed and by +0.15% when stretched, so d ln m/d ln V is 0.08.", "A slope of under 1 eV in the volume is within the method's error, so even its sign is unsure."]}, "run_times": {"this_property": ["r²SCAN+U relaxation in a fixed cell, 3 runs (10 atoms, 7×7×7 k-mesh, spin-polarised, 1 step): 5 to 7 s each on 16 vCPUs, summing to 17 s.", "r²SCAN+U single point with band energies, 3 runs (10 atoms, 7×7×7 k-mesh, bands at 23 k-points, spin-polarised): 11 to 12 s each on 4 vCPUs (AMD EPYC), summing to 34 s.", "Together these used 6.8 vCPU-minutes."]}}